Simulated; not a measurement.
{"formula": "BaFe2Se3", "space_group": "Pmc2_1", "property": "relaxed structure and ground state", "method": {"name": "HSEsol", "program": "dft", "in_general": "The crystal is relaxed with density functional theory in a plane-wave PAW code, using HSEsol, a hybrid of PBEsol with a quarter of exact exchange at short range, with spin. DFT starts from a learned potential's guess (PET-MAD or PET-OMat) where that lies near the starting structure, and from the starting structure too where the guess goes far. A few collinear magnetic orders are tried wherever a moment survives, and the relaxation keeps the starting symmetry unless such an order lowers it. All this is at 0 K, for perfectly ordered crystals, without zero-point energy, spin–orbit coupling, a Hubbard U or long-range dispersion forces. Here r²SCAN relaxes each crystal first and searches its magnetic orders. HSEsol then relaxes it again on a coarser k-mesh, and its energy is corrected to the usual mesh by the change that r²SCAN shows between the two. In HSE06, where we tested it, that leaves an error of about 2 meV per atom in an insulator, and up to 20 in a metal. Where both functionals give a crystal no moments and a gap of over 0.15 eV, and r²SCAN shows that the coarser mesh displaces its structure, that is corrected in the same way.", "caveats": ["HSEsol keeps HSE06's screening length, which HSE06's authors chose partly by its agreement with 13 solids' measured band gaps, and this crystal may have been among them."]}, "structure": {"cell": {"a": 5.374, "b": 9.116, "c": 12.096}, "sites": [["Ba", "2a", 0, 0.2225, 0], ["Ba", "2b", 0.5, 0.2703, 0.3666], ["Fe", "4c", 0.2655, 0.1125, 0.679], ["Fe", "4c", 0.2667, 0.3985, 0.6974], ["Se", "2a", 0, 0.0627, 0.2747], ["Se", "2a", 0, 0.2708, 0.5663], ["Se", "2a", 0, 0.4854, 0.333], ["Se", "2b", 0.5, 0.0093, 0.0392], ["Se", "2b", 0.5, 0.2387, 0.8277], ["Se", "2b", 0.5, 0.4193, 0.0989]], "relaxed_in": "HSEsol", "starting_structure": "a measured one from the Crystallography Open Database", "before_relaxation": {"space_group": "Pnma", "cell": {"a": 12, "b": 5.471, "c": 9.216}, "sites": [["Ba", "4c", 0.1841, 0.25, 0.0106], ["Fe", "8d", 0.0053, 0.0007, 0.3546], ["Se", "4c", 0.1273, 0.25, 0.5071], ["Se", "4c", 0.3569, 0.25, 0.7305], ["Se", "4c", 0.3981, 0.25, 0.3174]]}}, "values": {"volume_Å3_per_atom": 24.69, "density_g_per_cm3": 5.45, "formation_energy_eV_per_atom": -1.154, "band_gap_eV": 1.98, "least_direct_gap_eV": 1.98, "magnetic_order": "antiferromagnetic", "net_spin_moment_μB_per_formula_unit": 0.0, "largest_atomic_spin_moment_μB": 3.36}, "measured": ["Measured at 300 K, in space group Pnma: a = 12.000 Å, b = 5.471 Å and c = 9.216 Å (Caron et al., Physical Review B, 2011; COD 1504313). The relaxed volume is 2.1% smaller. The relaxed crystal is less symmetric than the measured one: its cell's shape differs by strains of up to 1.5%, and its atoms are displaced by up to 0.19 Å."], "notes_on_the_results": {"notes": ["Relaxed BaFe₂Se₃: space group Pmc2_1, 24 atoms in the primitive cell, 24.69 Å³ per atom, 5.45 g/cm³", "The crystal began in space group Pnma with 24 atoms in the primitive cell, and lost some of that symmetry.", "Neighbours: Ba1 has 9 Se at 3.34 to 3.77 Å. Ba2 has 9 Se at 3.29 to 3.99 Å and 2 Fe at 3.86 Å [2 more Se at 4.50 to 4.62 Å]. Fe1 and Fe2 have 4 Se at 2.38 to 2.49 Å and 3 Fe at 2.51 to 2.87 Å [FeSe₄ tetrahedron, angles 97 to 118°]. Se1 has 2 Fe at 2.43 Å (72° apart) and 4 Ba (2 at 3.47, 1 at 3.63 and 1 at 3.77 Å). Se2 has 4 Fe (2 at 2.43 and 2 at 2.45 Å) and 2 Ba at 3.61 Å. Se3 and Se4 have 2 Fe at 2.38 to 2.42 Å (64 to 73° apart) and 3 Ba at 3.29 to 3.35 Å. Se5 has 4 Fe (2 at 2.48 and 2 at 2.49 Å) and 2 Ba at 3.40 Å. Se6 has 2 Fe at 2.40 Å (63° apart) and 4 Ba (2 at 3.45, 1 at 3.51 and 1 at 3.99 Å).", "Formation energy: −1.154 eV per atom, from bcc Ba (space group Im-3m), ferromagnetic bcc Fe (space group Im-3m) and trigonal Se (space group P3_121).", "Magnetism: antiferromagnetic, with no net moment. Spins are parallel out to 2.62 Å, and opposed in all of the Fe1–Fe1 pairs at 2.85 Å and in all of the Fe2–Fe2 pairs at 2.87 Å. The moments within atomic spheres, whose radii are about 0.4 of each atom's shortest bond and so grow with it, are Fe2 ±3.36, Fe1 ±3.36, Se5 ±0.14, Se4 ±0.12, Se6 ±0.12 μB. This order is the lowest that a search in r²SCAN found from 38 collinear starts. HSEsol didn't give both parallel and opposed spins in states that can be compared, so no energy between orders is given. In r²SCAN itself, the best order with opposed spins lies 174 meV per Fe below parallel spins. The parallel state has little or no gap there.", "r²SCAN had relaxed the crystal to 25.43 Å³ per atom.", "Band gap (HSEsol): 1.98 eV, direct. That is in the zone of the magnetic cell, which is twice as large as the crystal's primitive cell and folds its bands. On this structure r²SCAN's gap is 1.05 eV, and its least direct gap is 1.07 eV."]}, "run_times": {"this_calculation": ["r²SCAN single point, 36 runs: from 34 s (48 atoms, 3 k-points, spin-polarised) to 10 min (24 atoms, 60 k-points, spin-polarised, light settings) on 4 vCPUs, summing to 2.0 h.", "r²SCAN single point, 11 runs (spin-polarised): from 24 s (24 atoms, 60 k-points, light settings) to 1.8 min (48 atoms, 36 k-points, light settings) on 16 vCPUs, summing to 12 min.", "r²SCAN single point, 5 runs (spin-polarised): from 4 s (24 atoms, 144 k-points) to 7 s (24 atoms, 60 k-points, light settings) on one H100 GPU, summing to 27 s.", "r²SCAN relaxation, 8 runs (spin-polarised): from 62 s (48 atoms, 16 k-points, 7 steps) to 3.3 min (48 atoms, 36 k-points, 6 steps) on 16 vCPUs, summing to 16 min.", "r²SCAN relaxation (48 atoms, 36 k-points, spin-polarised, 5 steps): 11 s on one H100 GPU.", "r²SCAN single point (24 atoms, 60 k-points, spin-polarised, light settings): 7.1 min on 16 vCPUs (AMD EPYC).", "HSEsol single point, 4 runs (48 atoms, 3 k-points, spin-polarised): 12 to 23 min each on 32 vCPUs (AMD EPYC), summing to 71 min.", "PBEsol+U single point (48 atoms, 4 k-points, spin-polarised): 31 s on 16 vCPUs (AMD EPYC).", "PBEsol+U single point (48 atoms, 4 k-points, spin-polarised): 6 s on one H100 GPU.", "PBEsol+U search for the lowest filling of the orbitals (48 atoms, 4 k-points, spin-polarised, light settings): 18 min on 16 vCPUs (AMD EPYC).", "PBEsol+U single point (48 atoms, 4 k-points, spin-polarised): 74 s on 16 vCPUs (Intel Xeon).", "HSEsol relaxation (48 atoms, 3 k-points, spin-polarised, 6 steps): 66 min on 32 vCPUs (Intel Xeon).", "HSEsol relaxation, unfinished (48 atoms, 3 k-points, spin-polarised): 10 h on 32 vCPUs (Intel Xeon).", "r²SCAN single point with band energies, 3 runs (48 atoms, 36 k-points, spin-polarised): from 2.1 min (bands at 17 k-points) to 2.4 min (bands at 27 k-points) on 16 vCPUs (AMD EPYC), summing to 6.7 min.", "HSEsol single point with band energies (48 atoms, 4 k-points, bands at 2 k-points, spin-polarised): 31 min on 32 vCPUs (AMD EPYC).", "Together these used 434 vCPU-hours and 44 s of an H100."]}}